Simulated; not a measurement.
{"subject": "a clean grain boundary", "material": "Nb (bcc)", "boundary": "Σ31 (7-32)[11-2] symmetric tilt boundary", "method": "Plane-wave PAW DFT in our DFT code, at 0 K, without vibrations or spin–orbit coupling. The cell is a periodic bicrystal of 58 atoms, with two equivalent boundaries about 12 Å apart. r²SCAN relaxed its atoms (to 0.01 eV/Å, from a shaken start in place of the program's test for saddles) and its third vector, with the other two held at r²SCAN's bulk lattice. The boundary's energy is the bicrystal's excess over the perfect crystal, on the same k-points in the plane. The work of separation is the energy to part one boundary into two faces in the same repeat, so it has no plastic work and no larger reconstruction. The faces are as the cut leaves them, and may keep part of the boundary. r²SCAN relaxed the faces on a coarser mesh, and their energy is on the bicrystal's. The values in PBEsol and RPBE are single points on r²SCAN's structures, scaled evenly to each method's own bulk volume. The bicrystal's mesh has 78 k-points, a Gaussian smearing of 0.15 eV is extrapolated to none, and the smooth cutoff's middle is 450 eV in r²SCAN, 450 eV in PBEsol and 450 eV in RPBE. The search for lower electronic states was on for these energies.", "search": "Potentials only proposed the structures. 1,394 trials, many with annealing, varied the grains' slide and the boundary's number of atoms, in repeats of up to 2 coincidence cells. Most ran on the learned potential NEP89, and the learned potential PET-MAD ranked the best. The first two searches, which were independent, ended on the same energy. r²SCAN relaxed 5 candidates, and this is the lowest that ended soundly, or the simplest within 0.003 J/m² plus 0.7% of it. The cut is the weakest that the potential found among 42 flat and wavy ones, with the two weakest compared in r²SCAN.", "lab_check": "This sort missed its lab check, of clean boundaries in metals. The median of three of our higher-energy boundaries stood for a polycrystal. The energies were measured hot, and ours are at 0 K. Works of separation are unchecked.", "our_tests": "These are of samples from all our crystals. Of 62 boundaries searched again, about three times as long and from other seeds, 4 fell by 3 to 5% in energy and no other by over 1%. In 30, grains 1.7 times as thick changed the energy by 1.3% on average (at most 6.5%), and the excess volume by 0.03 Å (10% of its mean). Relaxing 13 again, with no symmetry and the program's own tolerances and test for saddles, left 12 within 0.5%, while one grain of the other transformed. On six, VASP's r²SCAN was within 3% of our DFT code's in the work of separation, and in the energy within 4%, or 0.003 J/m² for a twin of 0.02.", "geometry": {"relation": "The upper grain is the lower one turned by 180° about the boundary's normal.", "disorientation_deg": 52.2, "lower_grain's_directions": {"x": "[11-2]", "y": "[285]"}, "r²SCAN_lattice_constants_A": [3.303, 3.303, 3.303], "in_series": ["symmetric tilt about [11-2], at 52.2° (the tilt angle, which is 0° on (1-10))"]}, "boundary_energy_J_m2": {"r²SCAN": 1.042, "PBEsol": 1.125, "RPBE": 1.011}, "work_of_separation_J_m2": {"r²SCAN": 4.0, "PBEsol": 4.19, "RPBE": 3.41}, "agreement": "The methods agree on the sign of the boundary's energy, and span 11% of r²SCAN's value. The methods agree on the sign of the work of separation, and span 20% of r²SCAN's value.", "r²SCAN_plain_faces": {"about": "r²SCAN relaxed the perfect crystal's slab, 14 Å thick or more and in its smallest repeat, at the flat cut on this plane that the potential found weakest. Where the grains' planes differ, it's the mean of their two slabs. The work to those faces is the work of that cleaving less the boundary's energy.", "work_of_cleaving_the_perfect_crystal_J_m2": 5.03, "work_of_separation_to_those_faces_J_m2": 3.99}, "r²SCAN_form": {"about": "A bond joins atoms within 3.99 Å. An atom is disturbed if its nearest shells, of twelve or more atoms, lie, as a root mean square, over a tenth of the shortest bond from their places in either grain. A hole's radius is the distance from its middle to the nearest nucleus. Counts are for one boundary.", "excess_volume_A3_per_A2": 0.17, "repeat_in_coincidence_cells": 1, "repeat's_area_A2": 43.0, "the_boundary's_plane_is": "a glide plane", "disturbed_atoms_per_nm2": 32.6, "net_bonds_missing_per_nm2": 4.7, "bonds_cut_in_separation_per_nm2": 55.9, "shortest_distances_A": {"bicrystal": {"Nb–Nb": 2.51}, "bulk": {"Nb–Nb": 2.86}}, "roomiest_hole's_radius_A": {"bicrystal": 2.16, "bulk": 1.85}}, "r²SCAN_sites": {"about": "The 11 most disturbed of the boundary's unlike sites, and then the bulk's.", "columns": ["element", "height_over_the_boundary_A", "in_each_repeat", "bonds", "shortest_bond_A", "mean_bond_A", "voronoi_volume_A3", "bader_charge_e"], "rows": [["Nb", 0.6, 2, 13, 2.51, 3.03, 18.1, -0.09], ["Nb", 0.77, 2, 15, 2.8, 3.21, 20.7, 0.15], ["Nb", 1.82, 2, 13, 2.51, 3.03, 17.7, -0.14], ["Nb", 0.68, 2, 14, 2.75, 3.08, 18.5, -0.01], ["Nb", 2.2, 2, 14, 2.75, 3.11, 19.1, 0.04], ["Nb", 2.02, 2, 14, 2.75, 3.06, 17.8, -0.05], ["Nb", 2.92, 2, 13, 2.68, 3.01, 17.9, -0.08], ["Nb", 4.06, 2, 14, 2.61, 3.06, 17.9, 0.0], ["Nb", 3.3, 2, 14, 2.74, 3.04, 17.9, 0.04], ["Nb", 3.54, 2, 14, 2.75, 3.06, 18.3, 0.05], ["Nb", 4.55, 2, 14, 2.8, 3.04, 18.0, 0.04], ["Nb", "bulk", null, 14, 2.86, 3.05, 18.0, 0.0]]}, "r²SCAN_other_forms": [{"repeat_in_coincidence_cells": 2, "boundary_energy_J_m2": 1.185, "excess_volume_A3_per_A2": 0.17}, {"repeat_in_coincidence_cells": 1, "boundary_energy_J_m2": 1.208, "excess_volume_A3_per_A2": 0.17}], "r²SCAN_structure": {"about": "The relaxed bicrystal, in Cartesian Å. One boundary lies at z = 12.34, and the other at about 0.", "cell": [[8.092, 0.0, 0.0], [1.349, 5.31, 0.0], [0.0, 0.0, 24.679]], "atoms": ["Nb 2.27 2.63 0.60", "Nb 5.12 3.52 0.68", "Nb 7.81 4.30 0.77", "Nb 2.27 5.26 1.82", "Nb 3.70 0.70 2.02", "Nb 6.37 1.58 2.20", "Nb 0.94 2.49 2.92", "Nb 3.73 3.24 3.30", "Nb 6.37 4.14 3.54", "Nb 9.04 5.02 4.06", "Nb 2.37 0.53 4.55", "Nb 5.06 1.42 4.87", "Nb 7.74 2.29 5.29", "Nb 2.39 3.11 5.82", "Nb 5.06 3.98 6.17", "Nb 7.73 4.86 6.52", "Nb 1.03 0.37 7.05", "Nb 3.71 1.23 7.47", "Nb 6.39 2.13 7.79", "Nb 1.08 2.95 8.28", "Nb 3.74 3.83 8.80", "Nb 6.39 4.73 9.04", "Nb 7.82 0.17 9.41", "Nb 2.40 1.07 10.14", "Nb 5.06 1.95 10.32", "Nb 7.85 2.70 10.52", "Nb 2.31 3.66 11.57", "Nb 4.99 4.45 11.66", "Nb 6.50 0.02 11.74", "Nb 7.17 2.68 12.94", "Nb 4.32 1.79 13.02", "Nb 1.63 1.01 13.11", "Nb 7.17 0.04 14.16", "Nb 5.74 4.61 14.36", "Nb 3.08 3.73 14.54", "Nb 8.50 2.82 15.26", "Nb 5.71 2.07 15.64", "Nb 3.07 1.17 15.88", "Nb 0.40 0.29 16.40", "Nb 7.07 4.78 16.89", "Nb 4.38 3.89 17.21", "Nb 1.70 3.02 17.63", "Nb 7.05 2.20 18.16", "Nb 4.38 1.33 18.51", "Nb 1.71 0.45 18.86", "Nb 8.41 4.94 19.39", "Nb 5.73 4.08 19.81", "Nb 3.05 3.18 20.13", "Nb 8.36 2.36 20.62", "Nb 5.70 1.48 21.14", "Nb 3.05 0.58 21.38", "Nb 1.62 5.14 21.75", "Nb 7.04 4.24 22.48", "Nb 4.38 3.36 22.66", "Nb 1.59 2.61 22.86", "Nb 7.13 1.65 23.91", "Nb 4.45 0.86 24.00", "Nb 2.94 5.29 24.08"]}, "run_times": ["search for the boundary's low forms, on the learned potential NEP89 (in LAMMPS) and the learned potential PET-MAD, 2 runs: 321 to 381 s each on 16 vCPUs (AMD EPYC).", "r²SCAN relaxation of the bulk, in our DFT code (1 atoms): 16 s on 16 vCPUs (AMD EPYC).", "r²SCAN relaxation of one form of the boundary, with single points of it and of the perfect crystal, in our DFT code, 5 runs (58 to 120 atoms): 303 to 1,044 s each on 16 vCPUs (AMD EPYC 9755, Intel Xeon, Intel Xeon 6975P-C).", "r²SCAN single points of the bicrystal and the perfect crystal, in our DFT code, 2 runs (58 to 60 atoms): 439 to 1,077 s each on 16 vCPUs (AMD EPYC 9R45, Intel Xeon 6975P-C).", "search for the weakest cut, on the learned potential PET-MAD (58 atoms): 60 s on 16 vCPUs (AMD EPYC).", "r²SCAN relaxation and single point of the cleaved cell, in our DFT code, 3 runs (34 to 58 atoms): 632 to 2,215 s each on 16 vCPUs (AMD EPYC 9755, Intel Xeon).", "PBEsol relaxation of the bulk, in our DFT code (1 atoms): 12 s on 16 vCPUs (AMD EPYC).", "PBEsol single points of the bicrystal and the perfect crystal, in our DFT code (58 atoms): 168 s on 16 vCPUs (AMD EPYC).", "PBEsol single point of the cleaved cell, in our DFT code (58 atoms): 516 s on 16 vCPUs (AMD EPYC 9755).", "RPBE relaxation of the bulk, in our DFT code (1 atoms): 12 s on 16 vCPUs (AMD EPYC).", "RPBE single points of the bicrystal and the perfect crystal, in our DFT code (58 atoms): 209 s on 16 vCPUs (AMD EPYC).", "RPBE single point of the cleaved cell, in our DFT code (58 atoms): 418 s on 16 vCPUs (Intel Xeon 6975P-C).", "r²SCAN single points of the bicrystal and the perfect crystal, in our DFT code (120 atoms): 2,705 s on 32 vCPUs (AMD EPYC 9755).", "search for the perfect crystal's weakest flat cut, on the learned potential PET-MAD (34 atoms): 22 s on 8 vCPUs (AMD EPYC)."]}